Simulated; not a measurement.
{"formula": "NaHoSiO4", "space_group": "Pnma", "property": "refractive index and optical absorption", "method": {"name": "r²SCAN by independent particles, moved to HSE06's gap, without excitons, local fields, phonons or spin–orbit coupling", "program": "our DFT code", "known_error": "We have no test with 4f electrons held in the core, and in our tests on 54 other crystals with direct gaps over 1.2 eV, it missed the refractive index measured below the gap by 3% on average."}, "notes": ["The 4f electrons of Ho are held in the core, so every transition from or to them is missing, and the real crystal can absorb light below these onsets.", "The onsets share the error of HSE06's gap. In our tests on 19 crystals other than halides to which it gave over 6 eV, HSE06 missed the measured gap, mostly an edge of absorption, by 0.65 eV on average, and was usually too narrow.", "The remaining notes are on the crystal's structure and ground state.", "Ho is calculated as trivalent, with its 4f electrons held in the core, so their moment and levels are left out. Its PAW file is pslibrary's, regenerated with an added f projector that was set by agreement with VASP.", "The gap in r²SCAN is usually too narrow, but the 4f levels that are left out, above all Pr's and Tb's, can really lie inside a wide gap, and make the real one narrower still."], "caution": "The crystal's structure or ground state is in some doubt; see the notes after the results.", "structure": {"cell": {"a": 11.113, "b": 6.373, "c": 5.115}, "sites": [["Na", "4a", 0, 0, 0], ["Ho", "4c", 0.22, 0.25, 0.4988], ["Si", "4c", 0.4003, 0.25, 0.0618], ["O", "4c", 0.0379, 0.25, 0.3322], ["O", "4c", 0.387, 0.25, 0.7483], ["O", "8d", 0.1715, 0.5512, 0.7022]], "relaxed_in": "r²SCAN", "starting_structure": "a guess, made by putting other elements into another crystal's structure, and relaxing or resizing it with learned potentials"}, "values": {"refractive_index_at_long_wavelengths": 1.67, "electronic_permittivity": 2.78, "refractive_index_at_589_nm": 1.68, "refractive_index_at_589_nm_by_polarisation": {"along a": 1.7, "along b": 1.68, "along c": 1.67}, "birefringence_at_long_wavelengths": 0.029, "birefringence_at_589_nm": 0.031, "abbe_number": 62, "onset_of_direct_absorption_at_1_per_μm_eV": 6.68, "onset_above_band_gap_eV": 0.62, "onset_of_direct_absorption_at_10_per_μm_eV": 7.48, "direct_absorption_at_589_nm_per_μm": 0, "efficiency_of_an_ideal_solar_cell_0.5_μm_thick_by_direct_absorption_percent": 0.0}, "ground_state": {"method": "r²SCAN", "program": "our DFT code", "energy_above_hull_meV_per_atom": 0, "magnetic_order_without_4f_moments": "none"}, "notes_on_the_results": {"notes": ["Every transition is moved up by 1.10 eV, which makes the least direct gap 6.23 eV, as in HSE06. The band gap in HSE06 is 6.06 eV, and without phonons nothing is absorbed between the two.", "The transition across r²SCAN's least direct gap, at Γ, is forbidden or nearly so: its Kane energy 2|p|²/m is under 0.01 eV. The first transition at that point whose mean Kane energy is 1 eV or more lies 0.43 eV higher.", "Direct absorption that is under 1 per μm, but can still matter in a thick piece, begins at the least direct gap of 6.23 eV.", "Some polarisation reaches 1 per μm at 6.58 eV, and at 7.15 eV all of them do, a spread of 0.57 eV. By axis, it is first reached at 6.91 eV along a, 6.58 eV along b and 7.15 eV along c.", "Up to 13 eV, the mean ε₂, smoothed by 0.1 eV, has peaks of 3.3 at 9.3 eV and 3.5 at 10.9 eV.", "The remaining notes are on the crystal's structure and ground state.", "Learned potentials relaxed some other structures of this formula and put them higher, and DFT didn't calculate them, so one may still be lower."]}, "run_times": {"this_property": ["Our DFT code, HSE06 single point with band energies (28 atoms, 18 k-points, bands at 6 k-points): 3.5 min on 16 vCPUs (Intel Xeon).", "Our DFT code, r²SCAN single point with independent-particle optics (28 atoms, 48 k-points, 24-point k-mesh for the optics, 196 bands, k·p interpolation between the k-points): 3.1 min on 4 vCPUs (Intel Xeon).", "Our DFT code, r²SCAN single point with independent-particle optics (28 atoms, 48 k-points, 1 k-point for the optics, 71 empty bands): 74 s on 4 vCPUs (Intel Xeon).", "Together these used 74 vCPU-minutes."]}}